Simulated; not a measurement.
{"series": "Ti(CH3C(CH2)CH3)(CH3)Cl2*, on the clean faces of conductors", "what_changes": "the face", "about": "These values are gathered from the members' own records, and the series may have further members that aren't given here. A pair of members is compared in the methods that have both. The methods disagree on it if two put it in opposite orders, each by more than any stated margin, and it's otherwise too close to tell if one is within that margin. Signs are counted likewise. A percentage is null where the mean size is within the margin. Agreement between methods doesn't show that they're right.", "quantities": [{"quantity": "the energy of Ti(solid) + 5 CH4(g) + 2 HCl(g) → Ti(CH3C(CH2)CH3)(CH3)Cl2* + 5.5 H2(g), in eV", "methods_and_checks": ["Plane-wave PAW DFT. rev-vdW-DF2 made the structures and vibrations, from starts that learned potentials proposed, and r²SCAN+rVV10, optB88-vdW and RPBE are single points on those structures. optB88-vdW is close kin to rev-vdW-DF2, so their agreement shows little, and RPBE has no dispersion, so it binds large fragments too weakly. A star marks what is adsorbed. Each fragment is alone in its cell on a clean face, where a film that grows is crowded and rough. Energies are electronic, with no zero-point energy unless they say so. Against 9 binding energies of H, O and small molecules on Ru, Rh and Ir, derived from measurements, the mean absolute error was 0.33 eV (29% of the mean size) in rev-vdW-DF2, 0.49 (43%) in r²SCAN+rVV10, 0.33 (29%) in optB88-vdW and 0.29 (25%) in RPBE. In rev-vdW-DF2, all of them were too strong. RPBE's error is mostly that of NH₃ and two alkanes, which it binds too weakly or not at all. In rev-vdW-DF2, 7 differences between them of over 0.2 eV (0.61 on average) were 25% off, and 100% had the right sign. So rev-vdW-DF2 missed our pass mark (0.2 eV and 25%, with differences under 50% off and 85% right in sign). Trends between faces are barely tested. No measured case had a halogen, a precursor or a large ligand, or was on Mo or a compound. In all 26 whole reactions that were checked against tabulated enthalpies (of metal halides, carbonyls and RuO₄), all four methods put the way from the gaseous precursor to the film too far uphill, by a mean 1.6 to 1.9 eV a molecule (47% to 57% of the mean size). Their spread doesn't show this error, and how it's shared among the steps is unknown."], "members": [{"member": "Al₃Ti(110)", "rev-vdW-DF2": -0.75, "r²SCAN+rVV10": -0.65, "optB88-vdW": -1.0, "RPBE": 1.73}, {"member": "γ-TiAl(110)", "note": "In DFT 1 of its 5 starts didn't stay whole, and the lowest of those became Ti(CH3)Cl2* + CH3C(CH2)CH3*, so this minimum may be a high and short-lived one, whose energy is no guide to how strongly the face binds it.", "rev-vdW-DF2": -0.71, "r²SCAN+rVV10": -0.62, "optB88-vdW": -0.97, "RPBE": 1.7}], "agreement": {"margin": 0.05, "all methods but RPBE": {"on_each_member's_sign": {"agree": 2, "disagree": 0}, "on_each_pair's_order": {"agree": 0, "disagree": 0, "too_close_to_tell": 1}}, "all methods": {"on_each_member's_sign": {"agree": 0, "disagree": 2}, "on_each_pair's_order": {"agree": 0, "disagree": 0, "too_close_to_tell": 1}}, "r²SCAN+rVV10 against rev-vdW-DF2": {"on_each_member's_sign": {"agree": 2, "disagree": 0}, "on_each_pair's_order": {"agree": 0, "disagree": 0, "too_close_to_tell": 1}, "mean_difference": 0.095, "mean_absolute_difference_as_percent_of_the_mean_size": 13.0, "mean_absolute_difference_in_changes_between_members_as_percent_of_their_mean_size": null}, "optB88-vdW against rev-vdW-DF2": {"on_each_member's_sign": {"agree": 2, "disagree": 0}, "on_each_pair's_order": {"agree": 0, "disagree": 0, "too_close_to_tell": 1}, "mean_difference": -0.255, "mean_absolute_difference_as_percent_of_the_mean_size": 34.9, "mean_absolute_difference_in_changes_between_members_as_percent_of_their_mean_size": null}, "RPBE against rev-vdW-DF2": {"on_each_member's_sign": {"agree": 0, "disagree": 2}, "on_each_pair's_order": {"agree": 0, "disagree": 0, "too_close_to_tell": 1}, "mean_difference": 2.45, "mean_absolute_difference_as_percent_of_the_mean_size": 334.9, "mean_absolute_difference_in_changes_between_members_as_percent_of_their_mean_size": null}}}]}